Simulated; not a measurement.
{"formula": "CrFe14Zn", "space_group": "Cmmm", "property": "plasma frequency and Fermi velocity", "method": {"name": "r²SCAN", "program": "The DFT code and BoltzTraP2 26.3.1", "known_error": "In our tests on 28 metals, its plasma frequencies missed the measured ones by 13% in the median and were mostly too high, most of all in the magnets Fe and FeSn, at 1.7 and 2.6 times the measured."}, "notes": ["BoltzTraP2 interpolated the bands from 1281 irreducible k-points. The sums over the Fermi surface are at 300 K, without spin–orbit coupling. The plasma frequency is Drude's, unscreened. All electrons are taken to have one mean free path λ, which isn't calculated. Correlations that make electrons heavier are left out.", "These are the figures of the magnetic order that is given, and can change much with that order.", "The remaining notes are on the crystal's structure and ground state.", "r²SCAN puts the magnetic metals Cr, Fe and Co too low in energy beside many of their compounds, so one that has been made can seem unstable, most of all where that element is among its competing phases.", "r²SCAN can give a metal moments that are too large, or that the real one lacks, and can choose the wrong order."], "values": {"plasma_frequency_eV": 4.08, "rms_fermi_velocity_1e5_m_per_s": 3.83, "resistivity_times_mean_free_path_1e-16_ohm_m2": 13.7, "lowest_plasma_frequency_eV": 3.96, "highest_plasma_frequency_eV": 4.24, "resistivity_times_mean_free_path_along_best_axis_1e-16_ohm_m2": 12.5, "resistivity_times_mean_free_path_along_worst_axis_1e-16_ohm_m2": 14.6, "spin_polarisation_of_current_percent": 58}, "structure": {"cell": {"a": 5.847, "b": 8.067, "c": 8.067}, "sites": [["Cr", "2a", 0, 0, 0], ["Fe", "2c", 0.5, 0, 0.5], ["Fe", "2d", 0, 0, 0.5], ["Fe", "4e", 0.25, 0.25, 0], ["Fe", "4f", 0.25, 0.25, 0.5], ["Fe", "8n", 0, 0.2512, 0.2491], ["Fe", "8o", 0.2497, 0, 0.2542], ["Zn", "2b", 0.5, 0, 0]], "relaxed_in": "r²SCAN", "starting_structure": "a calculated one from the Alexandria database"}, "ground_state": {"method": "r²SCAN", "program": "dft", "energy_above_hull_meV_per_atom": 35, "magnetic_order": "ferrimagnetic"}, "notes_on_the_results": {"notes": ["The plasma frequency is 4.24 eV along a, 4.02 along b and 3.96 along c, with a root mean square of 4.08.", "The resistivity times λ is 12.5 × 10⁻¹⁶ Ω m² along a, 14.0 along c and 14.6 along b, with a harmonic mean of 13.7.", "The mean plasma frequency is 3.62 eV for the majority spin and 1.87 eV for the minority spin, which add in squares. In these sums the two spins have 0.21 and 0.31 states per eV and atom, with root-mean-square velocities of 5.32 and 2.29 × 10⁵ m/s. With one relaxation time, the current's spin polarisation is 58%, in favour of the majority spin."]}, "run_times": {"this_property": ["r²SCAN single point with band energies, 15 runs (16 atoms, 1,152 k-points, spin-polarised): from 56 s to 4.5 min (both of those: bands at 160 k-points) on 16 vCPUs, summing to 35 min.", "BoltzTraP2, band interpolation and Boltzmann transport, 4 runs (16 atoms, 23 bands): from 11 s (78 irreducible k-points) to 20 s (1,281 irreducible k-points) on 4 vCPUs (AMD EPYC), summing to 62 s.", "Together these used 9.5 vCPU-hours."]}}